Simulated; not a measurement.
{"formula": "La2Mg4RuPd", "space_group": "Amm2", "property": "Bader charges", "method": {"name": "r²SCAN, with Bader's analysis of the density", "program": "our DFT code", "known_error": "In our tests on over 100 crystals, our DFT code's and VASP's mean charges of an element differed by 0.01 e in the median, and by about 0.3 e at most, in perchlorates, where our DFT code's match a calculation with all the electrons."}, "notes": ["Sites are numbered by element in the order of the structure's list, and are given only where an element's atoms differ by 0.05 e or more.", "A Bader charge is not an oxidation state: in a salt it's usually smaller, and in an alloy it also counts how the atoms share the space.", "Our own script averages the atoms' charges, and gives any maximum of the density on a bond between two like atoms of a non-metal or metalloid to those atoms.", "Electrons between the atoms, as in an electride, count as an atom's unless the density has a maximum there."], "caution": "The crystal's structure or ground state is in some doubt; see the notes after the results.", "structure": {"cell": {"a": 8.098, "b": 4.491, "c": 10.362}, "sites": [["La", "2a", 0, 0, 0], ["La", "2b", 0.5, 0, 0.1026], ["Mg", "4c", 0.1948, 0, 0.7012], ["Mg", "4c", 0.2992, 0, 0.3841], ["Ru", "2a", 0, 0, 0.2302], ["Pd", "2b", 0.5, 0, 0.8255]], "relaxed_in": "r²SCAN", "starting_structure": "a calculated one from the Open Quantum Materials Database"}, "values": {"mean_charges_e": {"La": 1.09, "Mg": 1.0, "Ru": -3.31, "Pd": -2.87}, "charges_of_unlike_sites_e": {"La1": 0.99, "La2": 1.19, "Mg1": 1.14, "Mg2": 0.85}, "mean_basin_volumes_Å3": {"La": 26.8, "Mg": 12.4, "Ru": 44.4, "Pd": 40.7}}, "ground_state": {"method": "r²SCAN", "program": "our DFT code", "energy_above_hull_meV_per_atom": 15, "magnetic_order": "none"}, "notes_on_the_results": {"notes": ["The remaining notes are on the crystal's structure and ground state.", "The crystal's relaxation moved far from the starting structure."]}, "run_times": {"this_property": ["Our DFT code, r²SCAN single point with Bader charges (8 atoms, 480 k-points): 48 s on 4 vCPUs (AMD EPYC)."]}}